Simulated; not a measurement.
{"formula": "Ti4CN3", "space_group": "P2/c", "property": "vacancy", "of": {"defect": "C vacancy", "charge": 0}, "method": {"name": "r²SCAN supercell, relaxed in a fixed cell", "program": "dft", "known_error": "In 25 pure metals the vacancy's energy was 0.3 eV from the measured one on average and up to 1.1 eV off; no alloy or metallic compound was checked, and of magnetic compounds only two oxides, whose O vacancies were 0.3 and 0.9 eV too high."}, "notes": ["It is in a supercell of 96 atoms that repeats every 10.0 Å.", "In the compound the chemical potential of C is at most its element's, and wherever it is lower, the vacancy costs less by as much."], "values": {"formation_energy_with_its_atom_put_in_its_element_eV": 1.48, "the_same_with_no_atom_moved_eV": 1.98, "element_as": "graphite (space group P6_3/mmc)", "change_of_net_moment_muB": 0.0}, "structure": {"cell": {"a": 5.219, "b": 6.016, "c": 5.211, "beta": 109.49}, "sites": [["Ti", "4g", 0.244, 0.1228, 0.0018], ["Ti", "4g", 0.2511, 0.3716, 0.4928], ["C", "2e", 0, 0.1259, 0.25], ["N", "2e", 0, 0.623, 0.25], ["N", "2f", 0.5, 0.3764, 0.25], ["N", "2f", 0.5, 0.8731, 0.25]], "relaxed_in": "r²SCAN", "starting_structure": "a calculated one from the Alexandria database"}, "ground_state": {"method": "r²SCAN", "program": "dft", "energy_above_hull_meV_per_atom": 0, "magnetic_order": "none"}, "notes_on_the_results": {"notes": ["Relaxing moves the nearest atoms: 6 Ti by 0.11 Å outwards.", "A learned potential (PET-OMat) gave DFT its first guess, and found no other low minimum by pushing the atoms around this vacancy."]}, "run_times": {"this_property": ["The learned potential PET-OMat, relaxations of a supercell with a vacancy (95 atoms, 1 defect position): 43 s on 16 vCPUs (AMD EPYC).", "r²SCAN relaxation in a fixed cell, 2 runs (24 k-points): 64 s (96 atoms, 5 steps) and 66 s (95 atoms, 4 steps) on 16 vCPUs (AMD EPYC).", "r²SCAN single point, 5 runs: from 45 s (16 atoms, 900 k-points) to 2.6 min (95 atoms, 150 k-points) on 16 vCPUs (AMD EPYC), summing to 7.3 min.", "r²SCAN single point (16 atoms, 144 k-points): 15 s on 4 vCPUs (AMD EPYC).", "Together these used 2.7 vCPU-hours.", "Its runs, timed or not, include those on the perfect crystal, but not any shared ones behind its element's energy."]}}